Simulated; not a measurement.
{"formula": "AlO(OH)", "space_group": "Pnma", "property": "relaxed structure and ground state", "method": {"name": "r²SCAN", "program": "dft", "in_general": "The crystal is relaxed with density functional theory in a plane-wave PAW code, using r²SCAN, a meta-GGA functional, with spin. DFT starts from a learned potential's guess (PET-MAD or PET-OMat) where that lies near the starting structure, and from the starting structure too where the guess goes far. A few collinear magnetic orders are tried wherever a moment survives, and the relaxation keeps the starting symmetry unless such an order lowers it. All this is at 0 K, for perfectly ordered crystals, without zero-point energy, spin–orbit coupling, a Hubbard U or long-range dispersion forces."}, "structure": {"cell": {"a": 9.417, "b": 2.843, "c": 4.398}, "sites": [["Al", "4c", 0.1443, 0.25, 0.0466], ["O", "4c", 0.3014, 0.25, 0.7901], ["O", "4c", 0.4462, 0.25, 0.3035], ["H", "4c", 0.4114, 0.25, 0.0899]], "relaxed_in": "r²SCAN", "starting_structure": "a measured one from the Crystallography Open Database", "before_relaxation": {"space_group": "Pnma", "cell": {"a": 9.425, "b": 2.845, "c": 4.401}, "sites": [["Al", "4c", 0.1446, 0.25, 0.0448], ["O", "4c", 0.3012, 0.25, 0.7877], ["O", "4c", 0.4465, 0.25, 0.303], ["H", "4c", 0.4124, 0.25, 0.0905]]}}, "values": {"volume_Å3_per_atom": 7.36, "density_g_per_cm3": 3.38, "formation_energy_eV_per_atom": -2.497, "cohesive_energy_eV_per_atom": 5.4, "band_gap_eV": 6.58, "least_direct_gap_eV": 6.58, "magnetic_order": "none"}, "measured": ["Measured at an unlisted temperature: a = 9.425 Å, b = 2.845 Å and c = 4.401 Å (Hill, Physics and Chemistry of Minerals, 1979; COD 9005758). The relaxed volume is 0.2% smaller. In the measured cell, the relaxed fractional coordinates put every atom within 0.02 Å of its measured place."], "notes_on_the_results": {"notes": ["Relaxed AlO(OH): space group Pnma, 16 atoms in the primitive cell, 7.36 Å³ per atom, 3.38 g/cm³", "Neighbours: Al has 6 O at 1.85 to 1.98 Å [AlO₆ octahedron, angles 77 to 100°]. O1 has 1 H at 1.68 Å on another atom and 3 Al (2 at 1.85 and 1 at 1.86 Å). O2 has 1 H at 0.99 Å and 3 Al (2 at 1.97 and 1 at 1.98 Å). H has 1 O at 0.99 Å, and faces 1 O at 1.68 Å (O–H···O 161°). The shortest Al–Al distance is 2.84 Å.", "Formation energy: −2.497 eV per atom, from fcc Al (space group Fm-3m), O₂ molecules and H₂ molecules.", "Magnetism: no moments survive from a start with parallel spins.", "Band gap (r²SCAN): 6.58 eV, direct, at Γ."]}, "run_times": {"this_calculation": ["r²SCAN single point, 2 runs (16 atoms): 10 s (80 k-points, spin-polarised) and 12 s (324 k-points) on 4 vCPUs (AMD EPYC).", "r²SCAN relaxation (16 atoms, 80 k-points, 6 steps): 8 s on 4 vCPUs (AMD EPYC).", "r²SCAN single point with band energies (16 atoms, 80 k-points, bands at 118 k-points): 6 s on 16 vCPUs (AMD EPYC).", "r²SCAN single point with band energies (16 atoms, 80 k-points, bands at 4 k-points): 9 s on 4 vCPUs (AMD EPYC).", "Together these used 4.2 vCPU-minutes."]}}